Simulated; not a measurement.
{"formula": "CuMgO2", "space_group": "I4_1/amd", "property": "relaxed structure and formation energy", "method": {"name": "r²SCAN", "program": "dft", "known_error": "On oxides and halides in our tests, it missed measured formation enthalpies by 0.07 eV per atom and volumes by 1% on average. Its competing phases and elements may have used any of our builds. Put on one zero, their energies agreed within 0.13 meV per atom in nine of ten, but about one magnetic run in fifty ended in another state."}, "notes": ["A learned potential took the relaxation's first steps, and DFT finished it. No distortion of lower symmetry was looked for, except any that an order of spins or orbitals brings, so the crystal may be unstable against one.", "The hull is built from a list of measured and predicted phases of these elements, in the same method. Most of those were relaxed by a learned potential and then loosely by DFT, which in a few left the potential's cell as it was.", "In our tests the cohesive energies of 22 transition metals missed by 0.4 eV per atom on average, and a compound carries its elements' errors in proportion.", "The formation energy is relative to fcc Cu, hcp Mg and O₂ molecules.", "The relaxed crystal is itself among the listed phases, one from the Materials Project.", "Its gap is called direct or indirect in the zone of the magnetic cell, which is twice as large as the crystal's primitive cell and folds its bands.", "r²SCAN can choose the wrong magnetic order, or give one to a crystal that really has none."], "caution": "Some of these results are doubtful; see the notes after them.", "values": {"formation_energy_eV_per_atom": -1.805, "energy_above_hull_meV_per_atom": 67, "cohesive_energy_eV_per_atom": 4.63, "band_gap_eV": 0.69, "gap_is_direct": true, "least_direct_gap_eV": 0.69, "density_g_per_cm3": 5.22, "volume_Å3_per_atom": 9.53, "magnetic_order": "antiferromagnetic", "kind_of_order_is_decided_in_this_method": true, "net_moment_μB_per_formula_unit": 0.0, "dimensions_of_bonding": 3, "is_polar": false, "nearest_neighbours_Å": {"Cu–O": 2.01, "Mg–O": 2.01}, "neighbours": {"Cu": "6 O (4 at 2.01 and 2 at 2.53 Å) [CuO₆ octahedron, uneven bonds, angles 85 to 95°]", "Mg": "6 O (4 at 2.01 and 2 at 2.20 Å) [MgO₆ octahedron, angles 85 to 95°]", "O": "3 Cu (2 at 2.01 and 1 at 2.53 Å) and 3 Mg (2 at 2.01 and 1 at 2.20 Å)"}, "shortest_distances_of_other_pairs_Å": {"Cu–Mg": 2.84, "Cu–Cu": 3.1, "Mg–Mg": 3.1}, "lowest_mixture_of_other_formulas": [{"formula": "CuO", "space_group": "C2/c", "share_of_atoms": 0.5, "formation_energy_eV_per_atom": -0.771, "structure_is_from": "the Materials Project"}, {"formula": "MgO", "space_group": "Fm-3m", "share_of_atoms": 0.5, "formation_energy_eV_per_atom": -2.973, "structure_is_from": "the Materials Project"}], "energy_above_that_mixture_meV_per_atom": 67}, "structure": {"origin_choice": 2, "cell": {"a": 4.013, "c": 9.468}, "sites": [["Cu", "4a", 0, 0.75, 0.125], ["Mg", "4b", 0, 0.25, 0.375], ["O", "8e", 0, 0.25, 0.1423]], "relaxed_in": "r²SCAN", "before_relaxation": {"source": "a calculated one from the Alexandria database", "space_group": "I4_1/amd", "origin_choice": 2, "cell": {"a": 4.046, "c": 9.695}, "sites": [["Cu", "4a", 0, 0.75, 0.125], ["Mg", "4b", 0, 0.25, 0.375], ["O", "8e", 0, 0.25, 0.1444]]}}, "notes_on_the_results": {"notes": ["Through its 6 O, Cu shares edges with 4 Cu and 8 Mg, and corners with 4 Cu (Cu–O–Cu 171°) and 2 Mg. Through its 6 O, Mg shares edges with 8 Cu and 4 Mg, and corners with 2 Cu and 4 Mg (Mg–O–Mg 171°).", "Another structure of this formula, one from the Materials Project in space group Cmme, lies 29 meV per atom below the crystal. That structure has a formation energy of −1.834 eV per atom and 9.4 Å³ per atom, and is listed with 8 atoms in its primitive cell. On its own mesh of k-points, that structure's gap is 0.7 eV in r²SCAN (a full calculation may find another magnetic order, and a gap that differs by about 1 eV).", "Without a U, the gap in r²SCAN of a compound with moments on an open d shell can be several times too narrow."]}, "run_times": {"relaxation_and_ground_state": ["The learned potential PET-MAD, first guess at the structure, which DFT may not use (8 atoms): 13 s on 4 vCPUs (AMD EPYC).", "r²SCAN single point, 10 runs: from 7 s (8 atoms, 128 k-points, spin-polarised) to 18 s (8 atoms, 1,152 k-points, spin-polarised) on 4 vCPUs (AMD EPYC), summing to 1.8 min.", "r²SCAN single point, 4 runs (16 atoms, spin-polarised): from 9 s (240 k-points) to 11 s (256 k-points, light settings) on 16 vCPUs (AMD EPYC), summing to 41 s.", "r²SCAN relaxation, 3 runs (spin-polarised, 6 steps): from 10 s (8 atoms, 512 k-points) to 19 s (8 atoms, 1,152 k-points) on 16 vCPUs (AMD EPYC), summing to 47 s.", "r²SCAN single point, 2 runs (8 atoms, spin-polarised): 6 s (128 k-points) and 14 s (1,152 k-points) on 4 vCPUs (AMD EPYC).", "r²SCAN relaxation, 3 runs (8 atoms, spin-polarised): from 9 s (600 k-points, 5 steps) to 18 s (512 k-points, 12 steps) on 16 vCPUs (AMD EPYC), summing to 40 s.", "r²SCAN single point with band energies, 3 runs (16 atoms, 240 k-points, spin-polarised): from 13 s (bands at 39 k-points) to 22 s (bands at 247 k-points) on 16 vCPUs (AMD EPYC), summing to 48 s.", "Together these used 56 vCPU-minutes."]}}